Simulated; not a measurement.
{"step": "Al(C2H5)(dmap)* → Al(dmap)* + C2H5*", "abbreviations": {"dmap": "1-dimethylamino-2-propoxide, C5H12NO"}, "face": "η₂-CuAl(001)", "about": "Part of a network of reactions for the thermal atomic layer deposition of CuAl on itself. The slab was cut from the crystal at rev-vdW-DF2's lattice (a = 12.064, b = 4.085, c = 6.914 Å), and is 11.3 Å thick, with its lowest 70% of atoms held and Al and Cu outermost. That cell is monoclinic, with β = 124.9°. In rev-vdW-DF2 it had the lowest surface energy of 43 endings of 6 low-index faces that aren't polar, each in its smallest cell, at chemical potentials midway between those of the film's equilibria with its two neighbouring solids. In rev-vdW-DF2's tests of this slab with Cl, CO and an adatom, a finer k-mesh than the energies' moved an energy of adsorption by up to 0.02 eV (1.6%), a wider cell (where the site was the same) by 0.01 eV (1.1%), and more held layers by 0.05 eV (3.6%), where the percentages are of those energies' mean size. The film is taken to be this form of the crystal, though it may grow in another, or be amorphous.", "method": "Plane-wave PAW DFT in our DFT code. rev-vdW-DF2 made the structures and vibrations, from starts that learned potentials proposed, and r²SCAN+rVV10, optB88-vdW and RPBE are single points on those structures. optB88-vdW is close kin to rev-vdW-DF2, so their agreement shows little, and RPBE has no dispersion, so it binds large fragments too weakly. A star marks what is adsorbed. Each fragment is alone in its cell on a clean face, where a film that grows is crowded and rough. Energies are electronic, with no zero-point energy unless they say so. The slab is Al72Cu66, with its lowest 96 atoms held, in a cell of 1.48 nm² by 30 Å, with a dipole correction. Its k-mesh is 2×2 shifted for structures and 3×3 shifted for energies, which are extrapolated from a Gaussian smearing of 0.2 eV. Each energy had a search for lower electronic states. rev-vdW-DF2's also tested for a magnet, and the other methods have spin only where it found one. Wavenumbers are with the slab held still, so by the reduced mass the stretch of a bond to one of its atoms is too low, by up to about half where that atom is much the lighter. Reactants and products are each at their lowest found, and apart, from runs that aren't among those timed here. Atoms count as bonded within 1.22 times the sum of their covalent radii plus 0.1 Å, and hollows of different stacking aren't told apart.", "search": "The learned potential PET-MAD began 18 scans and 40 guesses with the bonds half made, and refined the lowest, which it also tried at 24 other places. Another learned potential climbed from 32 copies of the lowest tops. DFT tried 4 of the lowest paths, and a lower one may exist. Moves between sites and conformers are taken to be faster than the step. One calculator jumped between all these structures, which is the likely cause of any warning on its trajectory's energy.", "known_errors": ["Against 15 barriers of small molecules on Ru, Rh, Ir and NiAl, derived from measurements (three are those of functionals that match molecular beams, one of them RPBE), the mean absolute error was 0.41 eV (46% of the mean size) in rev-vdW-DF2, 0.50 (55%) in r²SCAN+rVV10, 0.35 (39%) in optB88-vdW and 0.16 (18%) in RPBE. On average rev-vdW-DF2 put the 7 from the gas 0.56 eV (77%) too low, the 5 splittings on the surface 0.29 eV (31%) too low and the 3 recombinations 0.28 eV (22%) too high. In rev-vdW-DF2, 29 differences between them of over 0.2 eV (0.87 on average) were 58% off, and 86% had the right sign. So rev-vdW-DF2 missed our pass mark (0.2 eV and 25%, with differences under 50% off and 85% right in sign). RPBE met it. Trends between faces are barely tested. No measured case had a halogen, a precursor or a large ligand, or was on Mo or a silicide.", "In all 26 whole reactions that were checked against tabulated enthalpies (of metal halides, carbonyls and RuO₄), all four methods put the way from the gaseous precursor to the film too far uphill, by a mean 1.6 to 1.9 eV a molecule (47% to 57% of the mean size). Their spread doesn't show this error, and how it's shared among the steps is unknown.", "A random 162 steps were searched again on PET-MAD alone, about three times as hard and from another seed. In rev-vdW-DF2 its top was over 0.1 eV lower (about 14% of a typical barrier) in 24, and that much higher in 11. Only 10 of the lower ones were converged saddles that lead to the products, and those were at most 0.5 eV lower.", "As a test of the program alone, VASP made r²SCAN+rVV10 single points on the same structures for 1099 steps of smaller fragments without spin. Its barriers differed from our DFT code's by a mean 0.004 eV (0.6% of their mean size), and by at most 0.03."], "outcome": "The top is a saddle that was converged on DFT's forces, with a negative curvature along its mode. DFT relaxations from its two sides gave the structures before and after it. Those could stop at 0.05 eV/Å, so either may be a shelf and no true minimum.", "top_above_the_reactants_eV": {"rev-vdW-DF2": 0.79, "r²SCAN+rVV10": 0.81, "optB88-vdW": 0.85, "RPBE": 0.9, "range": "0.11 eV, 13% of their mean size (0.06 eV without RPBE)"}, "reaction_energy_eV": {"rev-vdW-DF2": -0.16, "r²SCAN+rVV10": -0.16, "optB88-vdW": -0.12, "RPBE": -0.21, "range": "0.09 eV, 55% of their mean size (0.04 eV without RPBE)", "signs": "agree"}, "rates": {"about": "By transition-state theory, at kT/h over the highest in free energy of the top and the two sides, with no tunnelling, diffusion or count of equivalent paths. Where two fragments meet, a constant is per site, and is to be multiplied by both coverages. The adsorbate's atoms vibrate harmonically on a rigid slab, with imaginary modes and those under 50 cm⁻¹ raised to that, which understates the entropy of what is loosely bound.", "°C": [200, 300, 400], "forward": {"rev-vdW-DF2_zero_point_change_to_the_top_eV": -0.02, "rev-vdW-DF2_prefactor_over_the_top_at_300_°C_per_s": "2.5e+12", "log10_rate_constant_per_s": {"rev-vdW-DF2": [4.2, 5.6, 6.7], "r²SCAN+rVV10": [4.0, 5.5, 6.5], "optB88-vdW": [3.5, 5.1, 6.2], "RPBE": [3.0, 4.7, 5.8], "range": [1.2, 0.9, 0.9], "range_without_RPBE": [0.7, 0.5, 0.5]}}, "backward": {"rev-vdW-DF2_zero_point_change_to_the_top_eV": -0.01, "rev-vdW-DF2_prefactor_over_the_top_at_300_°C_per_s": "2.2e+12", "log10_rate_constant_per_s": {"rev-vdW-DF2": [2.3, 4.1, 5.3], "r²SCAN+rVV10": [2.1, 3.9, 5.2], "optB88-vdW": [2.1, 3.9, 5.2], "RPBE": [0.7, 2.7, 4.2], "range": [1.6, 1.4, 1.1], "range_without_RPBE": [0.2, 0.2, 0.1]}}}, "in_rev-vdW-DF2": {"apart": {"Al(C2H5)(dmap)*": "Al to 2 Al; O to 1 Al", "Al(dmap)*": "Al to 3 Al and 2 Cu; O to 1 Al", "C2H5*": "C to 1 Al"}, "along_the_path": {"before": {"eV_against_the_top_on_the_structures_mesh": -0.62, "parting_Al1–C2_Å": 2.02, "bonded": "Al to 1 Al and 1 Cu; O to 1 Al"}, "top": {"eV_against_the_top_on_the_structures_mesh": 0.0, "parting_Al1–C2_Å": 3.92, "bonded": "Al to 2 Al and 2 Cu; C to 1 Al; O to 1 Al"}, "after": {"eV_against_the_top_on_the_structures_mesh": -0.65, "parting_Al1–C2_Å": 4.73, "bonded": "Al to 3 Al and 2 Cu; C to 1 Al; O to 1 Al"}}, "at_the_top": {"bonds_to_the_slab_Å": {"Al1–Al(s)": [2.46, 2.79], "Al1–Cu(s)": [2.63, 2.87], "C2–Al(s)": [2.03], "O15–Al(s)": [1.91]}, "own_bonds_Å": {"C2–C5": 1.53, "C9–C13": 1.52, "Al1–O15": 1.84, "C13–O15": 1.45, "C13–C16": 1.53, "Al1–N19": 2.1, "C16–N19": 1.49, "N19–C20": 1.48, "N19–C24": 1.49}, "bader_charge_e": -0.79, "bader_charges_e": {"Al1": 0.98, "C2": -0.6, "C5": 0.02, "C9": 0.02, "C13": 0.46, "O15": -1.45, "C16": 0.29, "N19": -1.13, "C20": 0.28, "C24": 0.27}, "work_function_eV": {"clean": 4.1, "with_it": 2.86}, "d_band_centre_of_the_bonded_atoms_when_clean_eV": -3.82, "largest_move_of_a_slab_atom_Å": 0.57, "wavenumbers_cm-1": "46i 52 64 66 74 84 109 138 141 159 198 216 219 230 242 253 260 289 308 352 409 416 426 472 491 544 573 611 811 839 881 904 909 913 982 988 997 1045 1071 1080 1113 1128 1162 1174 1205 1229 1258 1294 1319 1336 1353 1362 1381 1390 1414 1424 1426 1429 1431 1438 1443 1447 1450 1451 2858 2870 2906 2915 2921 2922 2928 2939 2939 2968 2990 2996 3004 3008 3023 3024 3030", "structure_Å": "Al1 0.00 0.00 1.29; C2 0.45 -3.74 2.36; H3 0.49 -2.72 2.79; H4 -0.48 -4.20 2.75; C5 1.66 -4.55 2.82; H6 1.74 -4.62 3.92; H7 1.63 -5.57 2.43; H8 2.61 -4.09 2.47; C9 3.21 -1.07 3.65; H10 2.80 -2.06 3.87; H11 4.03 -1.19 2.93; H12 3.62 -0.63 4.57; C13 2.14 -0.16 3.07; H14 2.58 0.83 2.83; O15 1.61 -0.72 1.84; C16 0.94 -0.01 4.00; H17 1.20 0.54 4.92; H18 0.59 -1.02 4.28; N19 -0.18 0.66 3.28; C20 -1.50 0.26 3.82; H21 -2.29 0.75 3.23; H22 -1.62 -0.83 3.72; H23 -1.59 0.55 4.88; C24 -0.05 2.14 3.35; H25 0.94 2.45 2.98; H26 -0.18 2.48 4.39; H27 -0.82 2.60 2.71; Cu(s) 0.07 -1.49 -1.17; Cu(s) 0.84 0.98 -1.01; Al(s) -1.71 0.24 -0.47; Al(s) 2.43 -0.71 0.12; Al(s) 0.10 -3.60 0.37"}}, "notes": ["Whatever has over nine atoms other than H is in a wider cell than the rest. Each energy is taken against its own cell's clean slab."], "run_times": ["a search for a fragment's poses with the learned potential PET-MAD (165 atoms): 2,671 s on 16 vCPUs (Intel Xeon).", "a search for a step's saddles with the learned potential PET-MAD (165 atoms): 4,334 s on 16 vCPUs (Intel Xeon).", "rev-vdW-DF2 search for a saddle and its ends in our DFT code, with the learned potential PET-MAD choosing the steps (165 atoms): 3,295 s on 16 vCPUs (Intel Xeon).", "rev-vdW-DF2 relaxation of a slab in our DFT code (138 atoms): 83 s on 16 vCPUs (AMD EPYC).", "rev-vdW-DF2 single point on a slab in our DFT code, with a search for lower electronic states, 3 runs (138 to 165 atoms): 58 to 1,558 s each on 16 vCPUs (AMD EPYC, Intel Xeon).", "r²SCAN+rVV10 single point on a slab in our DFT code, with a search for lower electronic states, 2 runs (138 to 165 atoms): 311 to 760 s each on 16 vCPUs (AMD EPYC, Intel Xeon).", "optB88-vdW single point on a slab in our DFT code, with a search for lower electronic states, 2 runs (138 to 165 atoms): 139 to 238 s each on 16 vCPUs (AMD EPYC, Intel Xeon).", "RPBE single point on a slab in our DFT code, with a search for lower electronic states, 2 runs (138 to 165 atoms): 166 to 214 s each on 16 vCPUs (Intel Xeon).", "searches for saddles and their ends with a learned potential, and not DFT (165 atoms): 28 s on one shared H100.", "rev-vdW-DF2 force constants of an adsorbate by finite differences in our DFT code, 5 runs (165 atoms): 1,147 to 2,542 s each on 16 vCPUs (AMD EPYC, Intel Xeon)."]}